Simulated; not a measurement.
{"formula": "ZrRh4Zn2Ga", "space_group": "P4/mmm", "property": "surface energy and work function", "of": {"face": "(1 0 1)", "terminations": ["Rh, with 2 Zn at 0.83 Å beneath it as cut", "Rh, with ZrGa at 0.83 Å beneath it as cut"]}, "method": {"name": "r²SCAN on a slab", "program": "dft", "known_error": "In our r²SCAN tests, work functions were 0.2 eV too low on average and up to 0.7 (37 faces of 16 crystals), and five elements' mean surface energies within 21% of measurement; compounds' are untested."}, "notes": ["The surface stress is rough: in our test on one face of a metal, it went from 0.8 to 1.9 N/m with the mesh and the thickness.", "The cut parts a slightly buckled plane of atoms, and a face that ends in the whole plane can have very different values.", "The slab's two sides differ, so its energy and stress are their means, and any pair of numbers is in the order of the terminations.", "The slab is bare and stoichiometric. A learned potential (PET-OMat) chose its cut and starting positions, from which r²SCAN relaxed it, with its middle held. A reconstruction may have been missed, and no other thickness was tried."], "values": {"mean_surface_energy_J_per_m2": 2.35, "work_function_eV": [4.7, 4.06], "mean_tensile_surface_stress_averaged_over_directions_N_per_m": 2.2, "outer_atoms_move_out_from_slab_middle_A": [{"Rh": -0.34}, {"Rh": -0.24}]}, "structure": {"cell": {"a": 4.293, "c": 6.212}, "sites": [["Zr", "1a", 0, 0, 0], ["Rh", "4i", 0, 0.5, 0.2639], ["Zn", "1b", 0, 0, 0.5], ["Zn", "1c", 0.5, 0.5, 0], ["Ga", "1d", 0.5, 0.5, 0.5]], "relaxed_in": "r²SCAN", "starting_structure": "a calculated one from the Open Quantum Materials Database", "slab": {"atoms": 24, "thickness_A": 10.6, "surface_cell": {"a": 4.29, "b": 7.55, "gamma": 90.0}}}, "ground_state": {"method": "r²SCAN", "program": "dft", "energy_above_hull_meV_per_atom": 0, "magnetic_order": "none"}, "notes_on_the_results": {"notes": ["The cut breaks 18.5 Rh–Zn (2.60 to 2.70 Å), 12.3 Rh–Rh (3.04 Å), 12.3 Zr–Rh (2.70 Å), 9.3 Zn–Ga (3.04 to 3.11 Å), 9.3 Zr–Zn (3.04 to 3.11 Å) and 6.2 Rh–Ga (2.60 Å) bonds per nm², for the two new faces together.", "Another cut of this face gives 2.32 J/m², as the mean of its two sides.", "Another cut of this face gives 2.25 J/m²."]}, "run_times": {"this_property": ["The learned potential PET-OMat, first guess at the structure, which DFT may not use (8 atoms): 19 s on 4 vCPUs (AMD EPYC).", "The learned potential PET-OMat, screening and relaxations of candidate slabs, 3 runs (at most 112 atoms): from 39 s (1 face) to 3.0 min (13 faces) on 16 vCPUs (AMD EPYC), summing to 4.4 min.", "r²SCAN relaxation in a fixed cell, 6 runs (cell with vacuum): from 15 s (24 atoms, 81 k-points, 5 steps) to 56 s (48 atoms, 25 k-points, 5 steps) on 16 vCPUs, summing to 3.7 min.", "r²SCAN single point, 8 runs: from 24 s (24 atoms, 117 k-points, cell with vacuum) to 2.9 min (48 atoms, 56 k-points, cell with vacuum) on 16 vCPUs, summing to 8.3 min.", "r²SCAN single point, 3 runs (8 atoms): from 32 s (1,859 k-points) to 98 s (1,976 k-points) on 4 vCPUs (Intel Xeon), summing to 3.2 min.", "Together these used 4.6 vCPU-hours.", "These runs were for 6 cuts of its faces together."]}}